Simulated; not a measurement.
{"material": "Pm-3m ZrRu(111) on P4/mmm TiAl(110)", "family": "joints between two conductors", "design": {"substrate": "TiAl", "film": "ZrRu", "fit": 1}, "method": "One abrupt interface between two stoichiometric slabs in vacuum, at 0 K, with the film strained to the substrate. Indices are on the axes of each space group's standard setting. Each crystal was relaxed beforehand in r²SCAN+rVV10 in VASP. The learned potential PET-MAD ranked its faces and endings, and with D3 chose the arrangement, and but for magnetic metals and some other magnets set the film's thinning and inner displacements and each slab's far face, which DFT holds as they are. r²SCAN+rVV10 in our DFT code (PAW, 480 eV, dipole correction) relaxed up to 6 Å on each side of the interface, and the same atoms of each slab alone, for up to three pairs of endings. The values are those of the pair with the highest work of separation less the cost of its two cuts, which is the potential's less what the bare slabs gain in DFT.", "check_against_measurements": {"summary": "The works were compared with published values for 30 pairs. The 6 pairs of solid elements, whose values rest on estimated surface energies, were 0.27 J/m² off (root mean square), but the 24 of a metal on a carbide, nitride or boride, mostly measured as liquid drops and then raised by 28% (the median by which the solid metals' calculated surface energies exceed their liquids' measured surface tensions), were 1.3 J/m² too high on average, and their differences hardly beat predicting none (1.15 against 1.26 J/m²). The work functions of 41 faces, nearly all of elements, were 0.31 eV off, and 0.11 eV too low on average. Works between other compounds, and the distance, are unchecked. About a fifth of the library was added after this comparison: most of its magnets, ordered alloys and semimetals, every crystal of over 24 atoms, and those with Pr, Nd or a noble gas.", "properties": {"work of separation": {"bar": "missed, with an error in a change of 1.18 J/m², against a bar of 0.45 and 1.44 for predicting no change", "least_change_taken_as_resolved": "1.45 J/m²"}, "contact potential": {"bar": "missed, with an error in a change of 0.41 eV, against a bar of 0.30 and 0.82 for predicting no change", "least_change_taken_as_resolved": "0.45 eV"}}}, "warnings": ["Nothing tests how far the two crystals would react in time, or whether this interface could be grown. Other faces, endings or oxygen contents can give very different values."], "substrate": {"formula": "TiAl", "space_group": "P4/mmm", "lattice_lengths_A": [2.806, 2.806, 4.061], "face": "(110)", "cells_in_the_ending": 1, "outer_planes_before_relaxing": "TiAl, TiAl at 2.0 Å", "on_the_relaxed_bare_face": "each element's outermost atom lies at a depth of 0.0 Å for Al and 0.0 Å for Ti", "bare_work_function_eV": 4.19}, "film": {"formula": "ZrRu", "space_group": "Pm-3m", "lattice_lengths_A": [3.254, 3.254, 3.254], "face": "(111)", "cells_in_the_ending": 1, "outer_planes_before_relaxing": "Ru, Zr at 0.9 Å, Ru at 1.9 Å, Zr at 2.8 Å", "on_the_relaxed_bare_face": "each element's outermost atom lies at a depth of 0.0 Å for Ru and 0.6 Å for Zr", "note": "The lattice lengths are the unstrained crystal's, and the bare levels the strained film's.", "bare_work_function_eV": 4.15}, "fit": "5 cells of ZrRu(111) on 6 of TiAl(110), with [1-21] along [001], in 96.7 Å² and 142 atoms; the film is strained by +3.5% and +1.9% in the plane and −2.7% along its normal", "values": {"work_of_separation_J_per_m2": 3.97, "shortest_distance_across_A": 2.28, "contact_potential_eV": -0.04}, "standard_errors": {}, "definitions": {"work_of_separation_J_per_m2": "The energy to part the interface into two relaxed slabs, with the film still strained.", "shortest_distance_across_A": "The shortest distance between an atom of the substrate and one of the film.", "contact_potential_eV": "The film's work function less the substrate's, on the bare faces that join."}, "search": ["the learned potential PET-MAD, with D3's dispersion, relaxed 32 placings of 2 pairs of endings, and has a work of separation of 4.25 J/m² for this one", "TiAl ends, before relaxing and in one cell of its face, in TiAl, TiAl at 2.0 Å", "ZrRu ends, before relaxing and in one cell of its face, in Ru, Zr at 0.9 Å, Ru at 1.9 Å, Zr at 2.8 Å", "TiAl's (110) is (100) on the fcc-like axes that are often used for it"], "other_endings": [], "bonding": "shortest distance across 2.28 Å (Ru–Ti, the film's atom first); contacts within 1.17 times their covalent radii and 0.7 Å of both atoms' shortest: Ru–Ti 15.5 per nm² at 2.28–3.07 Å, Ru–Al 6.2 per nm² at 2.42–2.98 Å, Zr–Al 5.2 per nm² at 2.82–3.09 Å, Zr–Ti 3.1 per nm² at 3.15–3.17 Å", "structure": {"cell_A": [[0.0, 8.123, 0.0], [-11.906, -4.061, 0.0], [0.0, 0.0, 38.4]], "symbols": "Ti Al Ti Al Ti Al Ti Al Ti Al Ti Al Ti Al Ti Al Ti Al Ti Al Ti Al Ti Al Ti Al Ti Al Ti Al Ti Al Ti Al Ti Al Ti Al Ti Al Ti Al Ti Al Ti Al Ti Al Ti Al Ti Al Ti Al Ti Al Ti Al Ti Al Ti Al Ti Al Ti Al Ti Al Ti Al Ti Al Zr Ru Zr Ru Zr Ru Zr Ru Zr Ru Zr Ru Zr Ru Zr Ru Zr Ru Zr Ru Zr Ru Zr Ru Zr Ru Zr Ru Zr Ru Zr Ru Zr Ru Zr Ru Zr Ru Zr Ru Zr Ru Zr Ru Zr Ru Zr Ru Zr Ru Zr Ru Zr Ru Zr Ru Zr Ru Zr Ru Zr Ru Zr Ru Zr Ru Zr Ru Zr Ru", "substrate_atoms": 72, "positions_from_the_learned_potential_A": [[-5.96, -0.0, 7.53], [-3.97, 2.03, 7.53], [-7.94, -0.0, 9.49], [-5.95, 2.03, 9.46], [-5.95, -0.0, 11.46], [-7.94, 2.03, 11.46], [-7.93, -0.01, 13.41], [-5.95, 2.01, 13.44], [-5.98, 0.01, 15.48], [-7.91, 1.99, 15.39], [-8.41, -0.33, 18.24], [-5.82, 2.14, 17.33], [-5.96, 4.06, 7.53], [-3.97, 6.09, 7.53], [-7.94, 4.06, 9.49], [-5.95, 6.09, 9.46], [-5.95, 4.06, 11.46], [-7.94, -2.03, 11.46], [-7.93, 4.06, 13.4], [-5.96, -2.0, 13.45], [-5.97, 4.06, 15.36], [-7.96, -2.01, 15.45], [-7.91, 4.08, 17.46], [-5.97, -2.03, 17.35], [-1.99, -0.0, 7.53], [-0.0, 2.03, 7.53], [-3.97, -0.0, 9.49], [-1.98, 2.03, 9.46], [-1.98, -0.0, 11.46], [-3.97, 2.03, 11.46], [-3.97, -0.0, 13.42], [-1.99, 2.01, 13.44], [-1.96, 0.01, 15.48], [-3.97, 2.0, 15.38], [-3.97, -0.3, 18.28], [-2.12, 2.14, 17.34], [-1.99, 4.06, 7.53], [-0.0, 6.09, 7.53], [-3.97, 4.06, 9.49], [-1.98, 6.09, 9.46], [-1.98, 4.06, 11.46], [-3.97, 6.09, 11.46], [-3.97, 4.08, 13.41], [-1.98, 6.12, 13.45], [-1.96, 4.06, 15.36], [-3.97, 6.2, 15.42], [-3.97, 4.2, 17.26], [-1.97, 6.1, 17.35], [-9.93, 4.06, 7.53], [-7.94, -2.03, 7.53], [-11.9, 4.06, 9.49], [-9.92, -2.03, 9.46], [-9.92, 4.06, 11.46], [-0.0, 2.03, 11.46], [-0.01, 8.11, 13.41], [-9.93, -2.04, 13.44], [-9.91, 4.01, 15.37], [-0.03, 1.99, 15.39], [-11.45, 3.73, 18.24], [-10.07, -2.16, 17.24], [-9.93, -0.0, 7.53], [-7.94, 2.03, 7.53], [-11.9, -0.0, 9.49], [-9.92, 2.03, 9.46], [-9.92, -0.0, 11.46], [-0.0, 6.09, 11.46], [-0.01, 4.06, 13.4], [-9.92, 2.02, 13.44], [-9.92, -0.05, 15.37], [-11.88, 2.06, 15.45], [-0.02, 4.09, 17.44], [-9.78, 1.9, 17.24], [-6.37, -1.68, 30.87], [-8.76, 5.06, 29.97], [-6.37, 3.71, 29.24], [-6.37, -1.71, 28.3], [-8.75, 5.06, 27.36], [-6.37, 3.7, 26.45], [-6.37, -1.73, 25.52], [-8.75, 5.04, 24.6], [-6.38, 3.67, 23.68], [-6.36, -1.74, 22.8], [-8.79, 5.03, 21.89], [-6.35, 3.62, 20.95], [-6.38, -1.85, 20.12], [-8.85, 5.1, 19.3], [-11.13, -1.68, 30.87], [-1.61, 1.0, 29.97], [-11.13, 3.71, 29.24], [-11.14, -1.71, 28.3], [-1.61, 1.0, 27.36], [-11.13, 3.7, 26.45], [-11.13, -1.73, 25.52], [-1.61, 0.98, 24.6], [-11.14, 3.69, 23.69], [-11.12, -1.74, 22.76], [-1.63, 0.97, 21.84], [-11.15, 3.68, 20.92], [-11.18, -1.72, 19.96], [-1.63, 0.7, 19.19], [-8.75, 2.39, 30.87], [-11.14, 1.0, 29.97], [-8.75, -0.35, 29.24], [-8.75, 2.35, 28.3], [-11.13, 1.0, 27.36], [-8.75, -0.36, 26.45], [-8.75, 2.34, 25.52], [-11.13, 0.98, 24.6], [-8.74, -0.37, 23.69], [-8.76, 2.32, 22.76], [-11.09, 0.96, 21.89], [-8.73, -0.38, 20.92], [-8.69, 2.35, 19.97], [-11.01, 1.04, 19.3], [-3.99, 2.39, 30.87], [-6.37, 1.0, 29.97], [-3.99, -0.35, 29.24], [-3.99, 2.35, 28.3], [-6.37, 1.0, 27.36], [-3.99, -0.36, 26.45], [-3.99, 2.34, 25.52], [-6.37, 0.98, 24.6], [-3.99, -0.38, 23.69], [-3.99, 2.31, 22.76], [-6.34, 0.98, 21.85], [-3.99, -0.38, 20.92], [-3.99, 2.37, 19.89], [-6.34, 0.72, 19.2], [-1.61, 6.45, 30.87], [-3.99, 5.06, 29.97], [-1.61, 3.71, 29.24], [-1.61, 6.42, 28.3], [-3.99, 5.06, 27.36], [-1.61, 3.7, 26.45], [-1.61, 6.4, 25.52], [-3.99, 5.04, 24.6], [-1.6, 3.67, 23.68], [-1.61, 6.38, 22.8], [-3.98, 4.99, 21.9], [-1.62, 3.62, 20.95], [-1.59, 6.27, 20.11], [-3.98, 5.17, 19.29]], "relaxed_positions_A": [[-5.96, -0.0, 7.53], [-3.97, 2.03, 7.53], [-7.94, -0.0, 9.49], [-5.95, 2.03, 9.46], [-5.95, -0.0, 11.46], [-7.94, 2.03, 11.46], [-7.92, -0.02, 13.42], [-5.94, 2.01, 13.44], [-5.97, 0.01, 15.5], [-7.91, 1.99, 15.39], [-8.52, -0.37, 18.32], [-5.7, 2.16, 17.36], [-5.96, 4.06, 7.53], [-3.97, 6.09, 7.53], [-7.94, 4.06, 9.49], [-5.95, 6.09, 9.46], [-5.95, 4.06, 11.46], [-7.94, -2.03, 11.46], [-7.94, 4.06, 13.4], [-5.96, -2.0, 13.47], [-5.97, 4.06, 15.38], [-7.96, -2.03, 15.47], [-7.89, 4.01, 17.48], [-5.98, -2.04, 17.37], [-1.99, -0.0, 7.53], [-0.0, 2.03, 7.53], [-3.97, -0.0, 9.49], [-1.98, 2.03, 9.46], [-1.98, -0.0, 11.46], [-3.97, 2.03, 11.46], [-3.97, -0.02, 13.41], [-2.0, 2.01, 13.44], [-1.97, 0.01, 15.5], [-3.97, 2.01, 15.37], [-3.98, -0.27, 18.22], [-2.22, 2.15, 17.36], [-1.99, 4.06, 7.53], [-0.0, 6.09, 7.53], [-3.97, 4.06, 9.49], [-1.98, 6.09, 9.46], [-1.98, 4.06, 11.46], [-3.97, 6.09, 11.46], [-3.97, 4.09, 13.41], [-1.98, 6.12, 13.47], [-1.97, 4.06, 15.38], [-3.97, 6.21, 15.43], [-3.95, 4.21, 17.28], [-1.95, 6.1, 17.36], [-9.93, 4.06, 7.53], [-7.94, -2.03, 7.53], [-11.9, 4.06, 9.49], [-9.92, -2.03, 9.46], [-9.92, 4.06, 11.46], [-0.0, 2.03, 11.46], [-0.02, 8.1, 13.41], [-9.93, -2.05, 13.45], [-9.9, 3.98, 15.4], [-0.03, 1.99, 15.39], [-11.37, 3.68, 18.29], [-10.08, -2.23, 17.25], [-9.93, -0.0, 7.53], [-7.94, 2.03, 7.53], [-11.9, -0.0, 9.49], [-9.92, 2.03, 9.46], [-9.92, -0.0, 11.46], [-0.0, 6.09, 11.46], [-0.0, 4.06, 13.4], [-9.91, 2.01, 13.45], [-9.94, -0.08, 15.4], [-11.88, 2.04, 15.47], [-0.05, 4.03, 17.46], [-9.77, 1.84, 17.25], [-6.36, -1.66, 30.92], [-8.74, 5.07, 30.01], [-6.36, 3.73, 29.28], [-6.36, -1.69, 28.34], [-8.74, 5.07, 27.41], [-6.36, 3.71, 26.49], [-6.36, -1.71, 25.56], [-8.74, 5.06, 24.65], [-6.37, 3.68, 23.73], [-6.36, -1.73, 22.84], [-8.78, 5.04, 21.95], [-6.36, 3.66, 21.01], [-6.39, -1.8, 20.15], [-8.86, 5.11, 19.35], [-11.12, -1.66, 30.92], [-1.6, 1.01, 30.01], [-11.12, 3.73, 29.28], [-11.12, -1.69, 28.34], [-1.6, 1.01, 27.41], [-11.12, 3.71, 26.49], [-11.12, -1.71, 25.56], [-1.59, 0.99, 24.65], [-11.14, 3.7, 23.74], [-11.13, -1.73, 22.82], [-1.63, 0.99, 21.88], [-11.14, 3.7, 20.99], [-11.18, -1.72, 20.02], [-1.54, 0.7, 19.17], [-8.74, 2.4, 30.92], [-11.12, 1.01, 30.01], [-8.74, -0.34, 29.28], [-8.74, 2.37, 28.34], [-11.12, 1.01, 27.41], [-8.74, -0.35, 26.49], [-8.74, 2.35, 25.56], [-11.12, 0.99, 24.65], [-8.73, -0.36, 23.74], [-8.74, 2.34, 22.82], [-11.09, 0.98, 21.95], [-8.75, -0.35, 21.0], [-8.71, 2.36, 20.03], [-11.01, 1.04, 19.35], [-3.98, 2.4, 30.92], [-6.36, 1.01, 30.01], [-3.98, -0.34, 29.28], [-3.98, 2.37, 28.34], [-6.36, 1.01, 27.41], [-3.98, -0.35, 26.49], [-3.97, 2.35, 25.56], [-6.36, 0.99, 24.65], [-3.98, -0.36, 23.72], [-3.98, 2.34, 22.79], [-6.34, 1.0, 21.88], [-3.99, -0.31, 20.94], [-3.99, 2.4, 19.92], [-6.44, 0.74, 19.18], [-1.59, 6.46, 30.92], [-3.98, 5.07, 30.01], [-1.6, 3.73, 29.28], [-1.6, 6.43, 28.34], [-3.98, 5.07, 27.41], [-1.6, 3.71, 26.49], [-1.59, 6.41, 25.56], [-3.97, 5.06, 24.65], [-1.59, 3.68, 23.72], [-1.61, 6.39, 22.84], [-3.99, 5.02, 21.94], [-1.62, 3.66, 21.01], [-1.58, 6.31, 20.15], [-4.0, 5.21, 19.33]], "largest_force_eV_per_A": 0.035}, "run_times": ["structure search with the learned potential PET-MAD and D3 (142 atoms): 243 s on 16 vCPUs (Intel Xeon).", "r²SCAN+rVV10 relaxation of a slab in our DFT code, 3 runs (70 to 142 atoms): 37 to 246 s each on 16 vCPUs (Intel Xeon).", "r²SCAN+rVV10 single point of a slab in our DFT code, 3 runs (70 to 142 atoms): 203 to 308 s each on 16 vCPUs (AMD EPYC, Intel Xeon)."]}